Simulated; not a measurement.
{"formula": "CrPd6Cu", "space_group": "P4/mmm", "property": "magnetocrystalline anisotropy and orbital moments", "method": {"name": "r²SCAN with spin–orbit coupling, in the projected form, by second variation, summed by tetrahedra", "program": "dft", "known_error": "On 20 ferromagnetic metals in our tests, given their measured structures and orders, it had the measured easy direction for 16 and the anisotropy constant within a factor of two for 10, but another order can reverse its sign. r²SCAN has no unique form for spins that can tilt. On 60 random magnets with small cells, in the DFT code but with smearing, older PAW data and coarser k-meshes, the spin–orbit part in its multicollinear form, which we trust less, differed from the projected form's by a median of 21%, and had the other sign for 6. In the projected form, second variation came within 10% of self-consistent runs for 56 of the 58 of those that had both."}, "notes": ["In the calculated order, spins are opposed in all of the Cr–Cr pairs at 3.87 Å and in none at 5.47 Å. The real crystal's pattern can be another.", "The anisotropy is for 0 K, and includes the dipolar energy. We haven't tested the orbital moments against measurements.", "The remaining notes are on the crystal's structure and ground state.", "r²SCAN puts the magnetic metals Cr, Fe and Co too low in energy beside many of their compounds, so one that has been made can seem unstable, most of all where that element is among its competing phases.", "r²SCAN can give a metal moments that are too large, or that the real one lacks, and can choose the wrong order."], "values": {"anisotropy_constant_MJ_per_m3": -0.73, "anisotropy_energy_meV_per_magnetic_atom": -0.52, "easy_plane_at_right_angles_to": "c", "direction_is_clear_of_the_k_point_error": true, "orbital_moments_μB": {"spins along c": {"Cr": 0.015}, "spins along a": {"Cr": 0.028}}}, "structure": {"cell": {"a": 3.868, "c": 7.72}, "sites": [["Cr", "1a", 0, 0, 0], ["Pd", "1c", 0.5, 0.5, 0], ["Pd", "1d", 0.5, 0.5, 0.5], ["Pd", "4i", 0, 0.5, 0.2515], ["Cu", "1b", 0, 0, 0.5]], "relaxed_in": "r²SCAN", "starting_structure": "a calculated one from the Alexandria database"}, "ground_state": {"method": "r²SCAN", "program": "dft", "energy_above_hull_meV_per_atom": 5, "magnetic_order": "antiferromagnetic"}, "notes_on_the_results": {"notes": ["Spin–orbit coupling is added to the collinear state by second variation. In r²SCAN the spin moments within atomic spheres are Cr ±3.30 μB.", "The spins lie in the plane at right angles to c. Along c they cost 0.52 meV per magnetic atom more, so K = −0.73 MJ/m³, to within about 0.12 from the k-points and how they are summed.", "In meV per magnetic atom, the energy along a less that along c is made of −0.369 from spin–orbit coupling in second variation with smearing, −0.175 from removing the smearing and +0.021 from the dipolar fields between the atoms (without a sample's shape). Half the change in each element's spin–orbit energy is Cr +0.114, Pd −0.400, Cu −0.076. That splits what two elements cause together equally between them, and would add up to the first part if second order were exact.", "Orbital moments are means over a site's atoms, projected on orthogonalised (Löwdin) atomic orbitals, in second variation, and positive where parallel to the atom's spin.", "The dipolar part is summed over the spin density of the run without spin–orbit coupling. It leaves out each atom's field on itself, taking an atom to be all the points that lie nearest to it.", "In its projected form, r²SCAN sees the spin density only along the direction that is being tested, so a tilt of the spins away from that direction has no exchange field.", "The finest k-mesh has 6,561 points. The directions' energies are summed on it by tetrahedra, which have no smearing but converge more slowly with the k-mesh. The density, the spin and orbital moments and the elements' shares have a Gaussian smearing of 0.1 eV. The PAW data and the cutoff, of 528 eV, are the defaults of the DFT code."]}, "run_times": {"this_property": ["r²SCAN single point (16 atoms, 243 k-points, spin-polarised): 20 s on 8 vCPUs (Intel Xeon).", "NumPy and SciPy, dipolar sum over the spin density: 7 s on 8 vCPUs (Intel Xeon).", "r²SCAN single point with force-theorem magnetic anisotropy, continued from the converged state, 2 runs (16 atoms, 243 k-points, spin-polarised): 5.4 min (1,944-point k-mesh for the non-self-consistent bands) and 12 min (6,561-point k-mesh for the non-self-consistent bands) on 8 vCPUs (Intel Xeon).", "Together these used 2.4 vCPU-hours."]}}